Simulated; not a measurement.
{"formula": "ZnGa2SeS3", "space_group": "P1", "property": "Seebeck coefficient against doping and temperature", "of": {"carriers": "holes"}, "method": {"name": "Boltzmann equation at a constant relaxation time, on r²SCAN's bands with spin–orbit coupling", "program": "The DFT code and BoltzTraP2 26.3.1", "known_error": "In our only tests with gaps over 1 eV in r²SCAN, on three oxides and TiCoSb, whose gaps reach 2.2 eV, it fell short of all 14 measured coefficients, typically by a third."}, "notes": ["BoltzTraP2 interpolated the bands from 685 k-points that symmetry leaves distinct, and misses further points near the edges by about 1 meV.", "Each mass is that of one parabolic band with as many holes and the same conductivity or Seebeck coefficient.", "The values without an axis are for grains of all orientations side by side. In so low a symmetry the axes are the conductivity's principal ones, which are found anew at each doping and temperature.", "While one sign of carrier conducts, the coefficient depends on how the relaxation time changes with energy, and not on its length. The second set of values has scattering in proportion to the density of states, which in doped crystals missed measurements by more, nearly always falling short, and sometimes had the wrong sign.", "Doping only moves the Fermi level in the static crystal's bands, which is crude at 10²¹ per cm³. Phonon drag and polarons are left out, and whether the crystal can be so doped or so heated isn't calculated.", "The remaining notes are on the crystal's structure and ground state.", "The gap in r²SCAN is typically 20 to 30% too narrow, by our tests."], "structure": {"cell": {"a": 5.367, "b": 5.395, "c": 6.439, "alpha": 113.85, "beta": 113.92, "gamma": 90.7}, "sites": [["Zn", "1a", 0, 0, 0], ["Ga", "1a", 0.5099, 0.4934, 0.0032], ["Ga", "1a", 0.7643, 0.2554, 0.5097], ["Se", "1a", 0.3805, 0.8648, 0.2775], ["S", "1a", 0.1361, 0.1239, 0.7465], ["S", "1a", 0.6237, 0.6164, 0.7463], ["S", "1a", 0.8846, 0.3821, 0.2589]], "relaxed_in": "r²SCAN", "starting_structure": "a calculated one from the Open Quantum Materials Database"}, "values": {"net_doping_per_cm3": [1e+18, 1e+19, 1e+20, 1e+21], "seebeck_coefficient_microvolt_per_K": {"300 K": [532, 339, 174, 82], "600 K": [679, 482, 293, 144], "900 K": [755, 557, 362, 186]}, "seebeck_coefficient_with_scattering_by_density_of_states_microvolt_per_K": {"300 K": [432, 239, 83, 19], "600 K": [560, 363, 178, 54], "900 K": [642, 444, 252, 95]}, "seebeck_coefficient_by_axis_microvolt_per_K": {"best conducting": {"300 K": [523, 329, 161, 69], "600 K": [658, 460, 272, 125], "900 K": [732, 534, 339, 164]}, "second": {"300 K": [564, 372, 210, 104], "600 K": [729, 532, 340, 172], "900 K": [795, 597, 401, 213]}, "third": {"300 K": [560, 367, 204, 95], "600 K": [715, 518, 327, 165], "900 K": [787, 589, 393, 210]}}, "conductivity_over_relaxation_time_1e18_per_ohm_m_s": {"300 K": [0.035, 0.34, 3.0, 22], "600 K": [0.026, 0.26, 2.5, 21], "900 K": [0.021, 0.21, 2.0, 18]}, "conductivity_over_relaxation_time_by_axis_1e18_per_ohm_m_s": {"best conducting": {"300 K": [0.079, 0.77, 6.7, 41], "600 K": [0.052, 0.52, 4.9, 36], "900 K": [0.038, 0.38, 3.7, 30]}, "second": {"300 K": [0.013, 0.13, 1.3, 15], "600 K": [0.014, 0.14, 1.4, 15], "900 K": [0.014, 0.14, 1.4, 14]}, "third": {"300 K": [0.012, 0.12, 1.1, 12], "600 K": [0.012, 0.12, 1.1, 11], "900 K": [0.011, 0.11, 1.1, 11]}}, "fermi_level_below_the_valence_band_top_eV": {"300 K": [-0.09, -0.03, 0.05, 0.17], "600 K": [-0.26, -0.14, -0.01, 0.15], "900 K": [-0.46, -0.28, -0.1, 0.1]}, "conductivity_mass_in_electron_masses": {"300 K": [0.82, 0.83, 0.93, 1.3], "600 K": [1.1, 1.1, 1.1, 1.4], "900 K": [1.4, 1.4, 1.4, 1.6]}, "seebeck_mass_in_electron_masses": {"300 K": [1.4, 1.4, 1.6, 2.8], "600 K": [2.1, 2.1, 2.2, 2.9], "900 K": [2.5, 2.5, 2.6, 2.8]}, "highest_power_factor_over_relaxation_time_1e10_W_per_m_K2_s": {"300 K": 15, "600 K": 43, "900 K": 63}, "doping_at_that_power_factor_per_cm3": {"300 K": 1e+21, "600 K": 1e+21, "900 K": 1e+21}, "seebeck_coefficient_at_that_power_factor_microvolt_per_K": {"300 K": 82, "600 K": 144, "900 K": 186}, "with_a_coefficient_of_at_least_100_microvolt_per_K": {"highest_power_factor_over_relaxation_time_1e10_W_per_m_K2_s": {"300 K": 13}, "doping_at_that_power_factor_per_cm3": {"300 K": 5e+20}, "seebeck_coefficient_at_that_power_factor_microvolt_per_K": {"300 K": 101}}, "gap_of_these_bands_eV": 2.57}, "ground_state": {"method": "r²SCAN", "program": "dft", "energy_above_hull_meV_per_atom": 4, "magnetic_order": "none"}, "notes_on_the_results": {"notes": ["The bands have a gap of 2.57 eV, against a gap of 2.60 eV without spin–orbit coupling.", "Within 0.3 eV of their top, the valence bands have maxima at Γ (one valley), at Γ (one valley, 0.11 eV lower) and at Γ (one valley, 0.24 eV lower).", "The highest power factor is sought among the dopings of 10¹⁷ to 10²¹ per cm³ that give the coefficient the carriers' own sign, and leave the Fermi level within 0.5 eV of the gap. At 300, 600 and 900 K it is still rising at one of those limits. At 300 K its coefficient is under 100 μV/K in size, so the carriers' own conduction of heat would leave a poor thermoelectric."]}, "run_times": {"this_property": ["r²SCAN+SOC single point with band energies, 3 runs (7 atoms, 72 k-points): from 34 s (bands at 148 k-points) to 39 s (bands at 267 k-points) on 16 vCPUs, summing to 1.9 min.", "BoltzTraP2, band interpolation and Boltzmann transport (7 atoms, 16 bands, 685 irreducible k-points): 17 s on 4 vCPUs (AMD EPYC).", "BoltzTraP2, band interpolation and search for valleys (7 atoms, 16 bands, 685 irreducible k-points): 11 s on 4 vCPUs (AMD EPYC).", "Together these used 31 vCPU-minutes."]}}